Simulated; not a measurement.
{"formula": "ErCo3B2", "space_group": "P6/mmm", "property": "orbital make-up of the electronic states", "method": {"name": "r²SCAN, with Löwdin's projections of the states", "program": "our DFT code", "known_error": "In our tests on 61 crystals, our DFT code and VASP agreed within 0.05 eV on a centre and 1 point on a share nine times in ten, but another choice of orbitals often changes a share by 10 to 60% of itself, and typically moves a centre by 0.1 eV, or by 0.3 for an early metal's d and 0.7 for a metal's p."}, "notes": ["Our DFT code projects the states on free atoms' orbitals, made orthogonal by Löwdin's method, and our own script averages over energy, so counts and shares are approximate.", "A shell's centre is the mean energy of the middle 80% of its filled states, over all its element's atoms, and its marks are the means around their 10% and 90% points. Its count includes its share of the bonds, so a formally empty shell has one too.", "Energies are from the Fermi level, and states are counted down to −12 eV, or −17 for Er 5d and B 2p. A shell may have gaps between its marks, so its centre is a mean and needn't be a level. Weight in a distant band can pull a mark far out, and the centre too.", "Densities of states are of both spins, and are converged to about 5%, except beside narrow peaks and in dips. Those at the Fermi level are averaged over about 0.1 eV, so beside a steep edge they take in its tail.", "The rest of the states lies in shells that aren't named, such as most elements' outer s, or in no orbital, as between the atoms. Most metals' empty p shells aren't projected on, so their neighbours' counts and shares take in part of that weight.", "The d shell of Er is wide enough to take in part of the neighbours' states, so its weight in the filled states and at the Fermi level can be too high.", "The remaining notes are on the crystal's structure and ground state.", "Er is calculated as trivalent, with its 4f electrons held in the core, so their moment and levels are left out. Its PAW file is pslibrary's, regenerated with an added f projector that was set by agreement with VASP.", "r²SCAN puts the magnetic metals Cr, Fe and Co too low in energy beside many of their compounds, so one that has been made can seem unstable, most of all where that element is among its competing phases.", "r²SCAN can give a metal moments that are too large, or that the real one lacks, and can choose the wrong order."], "structure": {"cell": {"a": 4.997, "c": 2.929}, "sites": [["Er", "1a", 0, 0, 0], ["Co", "3g", 0.5, 0, 0.5], ["B", "2c", "1/3", "2/3", 0]], "relaxed_in": "r²SCAN", "starting_structure": "a measured one from the Crystallography Open Database"}, "values": {"filled_shells": {"Er 5d": {"electrons_per_atom": 2.3, "centre_eV": -2.9, "lower_mark_eV": -7.6, "upper_mark_eV": -0.7}, "Co 3d": {"electrons_per_atom": 7.8, "centre_eV": -2.12, "lower_mark_eV": -4.4, "upper_mark_eV": -0.7}, "B 2p": {"electrons_per_atom": 2.6, "centre_eV": -3.96, "lower_mark_eV": -6.6, "upper_mark_eV": -1.4}}, "states_at_the_fermi_level_per_eV_per_atom": 0.34, "mean_states_per_eV_per_atom_in_ranges_from_the_fermi_level": {"−1.5 to 0 eV": 1.22, "−0.3 to 0 eV": 0.5, "0 to 0.3 eV": 0.22, "0 to 1.5 eV": 0.45}, "shares_at_the_fermi_level_percent": {"Co 3d": 64, "B 2p": 18, "Er 5d": 9, "the rest": 9}, "states_at_the_fermi_level_per_eV_per_atom_of_its_element": {"Er 5d": 0.18, "Co 3d": 0.43, "B 2p": 0.19}}, "ground_state": {"method": "r²SCAN", "program": "our DFT code", "energy_above_hull_meV_per_atom": 13, "magnetic_order_without_4f_moments": "ferrimagnetic", "kind_of_order_is_decided_in_this_method": false}, "notes_on_the_results": {"notes": ["Within 1.5 eV of the Fermi level the density of states, per eV and atom and averaged over about 0.1 eV, is highest (1.97) at −1.35 eV. It stays above half of that from −1.78 to −0.63 eV, which reaches beyond those 1.5 eV. Within 1.5 eV of the Fermi level it is lowest (0.17) at +0.25 eV."]}, "run_times": {"this_property": ["Our DFT code, r²SCAN single point with density of states (6 atoms, 768 k-points, 4,950-point k-mesh for the density of states, spin-polarised): 66 s on 16 vCPUs (Intel Xeon)."]}}